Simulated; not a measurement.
{"formula": "LaMgAgSi2", "space_group": "I-4m2", "property": "relaxed structure and formation energy", "method": {"name": "r²SCAN", "program": "dft", "known_error": "On alloys and other crystals with few anions or none in our tests, it missed measured formation enthalpies by 0.05 eV per atom and volumes by 1.5% on average. Its competing phases and elements may have used any of our builds. Put on one zero, their energies agreed within 0.13 meV per atom in nine of ten, but about one magnetic run in fifty ended in another state."}, "notes": ["A learned potential took the relaxation's first steps, and DFT finished it. No distortion of lower symmetry was looked for, except any that an order of spins or orbitals brings, so the crystal may be unstable against one.", "The hull is built from a list of measured and predicted phases of these elements, in the same method. Most of those were relaxed by a learned potential and then loosely by DFT, which in a few left the potential's cell as it was.", "In our tests the cohesive energies of 22 transition metals missed by 0.4 eV per atom on average, and a compound carries its elements' errors in proportion.", "The states at the Fermi level are averaged over about 0.1 eV.", "The formation energy is relative to double hcp La, hcp Mg, fcc Ag and diamond Si.", "Our list of phases has no other structure of this formula, so none was compared."], "values": {"formation_energy_eV_per_atom": -0.508, "energy_above_hull_meV_per_atom": 18, "cohesive_energy_eV_per_atom": 4.08, "band_gap_eV": 0.0, "states_at_fermi_level_per_eV_per_atom": 0.41, "unenhanced_sommerfeld_coefficient_mJ_per_K2_per_mol_of_atoms": 0.96, "density_g_per_cm3": 5.32, "volume_Å3_per_atom": 20.43, "magnetic_order": "none", "dimensions_of_bonding": 3, "is_polar": false, "nearest_neighbours_Å": {"Si–Si": 2.36, "Ag–Si": 2.67, "Mg–Si": 2.67, "La–Si": 3.27}, "neighbours": {"La": "8 Si at 3.27 Å, 4 Mg at 3.49 Å and 4 Ag at 3.49 Å", "Mg": "4 Si at 2.67 Å, 4 Ag at 3.05 Å and 4 La at 3.49 Å", "Ag": "4 Si at 2.67 Å, 4 Mg at 3.05 Å and 4 La at 3.49 Å", "Si": "1 Si at 2.36 Å, 2 Mg at 2.67 Å, 2 Ag at 2.67 Å and 4 La at 3.27 Å"}, "lowest_mixture_of_other_formulas": [{"formula": "LaMgSi2", "space_group": "I4_1/amd", "share_of_atoms": 0.533, "formation_energy_eV_per_atom": -0.626, "structure_is_from": "the Materials Project"}, {"formula": "LaAg2Si2", "space_group": "I4/mmm", "share_of_atoms": 0.333, "formation_energy_eV_per_atom": -0.491, "structure_is_from": "the Materials Project"}, {"formula": "MgAg", "space_group": "Pm-3m", "share_of_atoms": 0.133, "formation_energy_eV_per_atom": -0.211, "structure_is_from": "the Materials Project"}], "energy_above_that_mixture_meV_per_atom": 18}, "structure": {"cell": {"a": 4.313, "c": 10.98}, "sites": [["La", "2a", 0, 0, 0], ["Mg", "2c", 0, 0.5, 0.25], ["Ag", "2d", 0, 0.5, 0.75], ["Si", "4e", 0, 0, 0.3926]], "relaxed_in": "r²SCAN", "before_relaxation": {"source": "a calculated one from the Open Quantum Materials Database", "space_group": "I-4m2", "cell": {"a": 4.283, "c": 11.064}, "sites": [["La", "2a", 0, 0, 0], ["Mg", "2c", 0, 0.5, 0.25], ["Ag", "2d", 0, 0.5, 0.75], ["Si", "4e", 0, 0, 0.3935]]}}, "notes_on_the_results": {"notes": ["The relaxed crystal is itself among the listed phases, one from OQMD.", "No lower state came from starting with parallel or opposed spins."]}, "run_times": {"relaxation_and_ground_state": ["The learned potential PET-MAD, first guess at the structure, which DFT may not use (5 atoms): 12 s on 4 vCPUs (AMD EPYC).", "r²SCAN single point, 10 runs: from 7 s (5 atoms, 100 k-points, spin-polarised) to 30 s (10 atoms, 200 k-points, spin-polarised, light settings) on 4 vCPUs, summing to 2.8 min.", "r²SCAN single point (10 atoms, 256 k-points, spin-polarised, light settings): 15 s on 16 vCPUs (AMD EPYC).", "r²SCAN relaxation, 2 runs (5 atoms): 12 s (400 k-points, 5 steps) and 26 s (864 k-points, 3 steps) on 4 vCPUs.", "r²SCAN single point with band energies (5 atoms, 512 k-points, bands at 184 k-points): 28 s on 4 vCPUs (Intel Xeon).", "Together these used 20 vCPU-minutes."]}}